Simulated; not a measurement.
{"formula": "ZrVO4", "space_group": "P2/c", "property": "surface energy and band edges", "of": {"face": "(0 0 1)", "termination": "O, with O at 0.40 Å and ZrV at 1.16 Å beneath it as cut"}, "method": {"name": "r²SCAN+U (U = 1 eV on V) on a slab", "program": "dft", "known_error": "Magnets with a gap are untested, and on ten faces of other crystals ionisation energies were on average 0.8 eV too low in r²SCAN and 0.4 eV off in HSE06, and up to 1.7 and 1.1 too low. No slab in those tests had a U."}, "notes": ["The slab was started in the crystal's magnetic order, and no other was tried at the face.", "The band edges are the crystal's own, and leave out the face's states in the gap.", "The moments are sizes, for each element's outermost atoms, however deep those lie. Each is within a sphere whose radius is about 0.4 of its atom's shortest bond, so a change in that bond at the face changes the value by that alone.", "The cut parts a slightly buckled plane of atoms, and a face that ends in the whole plane can have very different values.", "The cut breaks 16.0 Zr–O (2.13 to 2.18 Å) and 8.0 V–O (2.15 Å) bonds per nm², for the two new faces together.", "The slab is bare and stoichiometric. A learned potential (PET-OMat) chose its cut and starting positions, from which r²SCAN+U relaxed it, with its middle held. A reconstruction may have been missed.", "The remaining notes are on the crystal's structure and ground state.", "r²SCAN+U can choose the wrong magnetic order, or give one to a crystal that really has none.", "A U can give moments to a compound with one d electron that really has none, as it does the metal SrVO₃, and VO₂, whose ions really pair."], "caution": "Some of these results are doubtful; see the notes after them.", "values": {"surface_energy_J_per_m2": 1.47, "ionisation_energy_eV": 6.31, "electron_affinity_eV": 4.94, "gap_at_face_eV": 1.13, "filled_surface_states_above_valence_top_eV": 0.24, "tensile_surface_stress_averaged_over_directions_N_per_m": 3.9, "outer_atoms_move_out_from_slab_middle_A": {"O": -0.06}, "moment_within_spheres_of_topmost_atoms_μB": {"V": 0.72}, "their_moment_within_spheres_in_the_crystal_μB": {"V": 0.77}}, "structure": {"cell": {"a": 4.865, "b": 5.153, "c": 5.022, "beta": 97}, "sites": [["Zr", "2e", 0, 0.2387, 0.25], ["V", "2f", 0.5, 0.6963, 0.25], ["O", "4g", 0.2377, 0.0811, 0.5958], ["O", "4g", 0.2548, 0.4345, 0.9836]], "relaxed_in": "r²SCAN+U (U = 1 eV on V)", "starting_structure": "a calculated one from the Alexandria database", "slab": {"atoms": 120, "thickness_A": 24.9, "surface_cell": {"a": 5.15, "b": 9.73, "gamma": 90.0}}}, "ground_state": {"method": "r²SCAN+U", "program": "dft", "energy_above_hull_meV_per_atom": 5, "magnetic_order": "antiferromagnetic"}, "notes_on_the_results": {"notes": ["A calculation of the band edges in HSE06 failed.", "In the slab's middle, the orbitals that have a U started from the crystal's own filling. Near its faces they went on from a thinner slab's, which had started from that too. The free atoms were slightly shaken. Some or all of the outer V ions ended in another filling than the crystal's. The outer ions' other fillings weren't searched, and one may lie lower."]}, "run_times": {"this_property": ["The learned potential PET-OMat, first guess at the structure, which DFT may not use (24 atoms): 11 s on 4 vCPUs (AMD EPYC).", "The learned potential PET-OMat, screening and relaxations of candidate slabs, 4 runs: from 75 s (at most 96 atoms, 1 face) to 7.1 min (at most 96 atoms, 10 faces) on 16 vCPUs, summing to 13 min.", "r²SCAN+U relaxation in a fixed cell, 9 runs (spin-polarised): from 34 s (24 atoms, 48 k-points, 6 steps) to 6.9 min (144 atoms, 6 k-points, cell with vacuum, 7 steps) on 16 vCPUs, summing to 35 min.", "r²SCAN+U single point, 12 runs (spin-polarised): from 11 s (24 atoms, 60 k-points) to 4.2 min (120 atoms, 12 k-points, cell with vacuum) on 16 vCPUs (AMD EPYC), summing to 15 min.", "r²SCAN+U single point with band energies, 3 runs (spin-polarised, cell with vacuum): from 4.0 min (72 atoms, 12 k-points, bands at 22 k-points) to 12 min (144 atoms, 6 k-points, bands at 17 k-points) on 16 vCPUs, summing to 25 min.", "r²SCAN+U single point with band energies (24 atoms, 36 k-points, bands at 1 k-point, spin-polarised): 27 s on 4 vCPUs (AMD EPYC).", "HSE06 single point with band energies (24 atoms, 36 k-points, bands at 3 k-points, spin-polarised): 66 s on 16 vCPUs (AMD EPYC).", "HSE06 single point (48 atoms, 6 k-points, spin-polarised, cell with vacuum): 43 min on 16 vCPUs (AMD EPYC).", "HSE06 single point (96 atoms, 4 k-points, spin-polarised, cell with vacuum): 97 min on 32 vCPUs (AMD EPYC).", "HSE06 single point, unfinished (72 atoms, 6 k-points, spin-polarised, cell with vacuum): 15 h on 16 vCPUs (AMD EPYC).", "Together these used 327 vCPU-hours.", "These runs were for 3 cuts of its faces together."]}}